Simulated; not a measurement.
{"material": "amorphous Al₀.₈Hf₀.₂O₁.₆ on 4H-SiC", "family": "amorphous insulators on GaN and silicon carbide", "design": {"channel": "4H-SiC", "host": "Al", "guest": "Hf", "share": 0.2, "nitrogen": 0}, "what": "one cell of amorphous Al₀.₈Hf₀.₂O₁.₆", "formula": "Al36Hf9O72", "method": "Quenched from the melt with the learned potential PET-MAD, which also gave the vibrations, and relaxed with its cell in r²SCAN (our DFT code). The gap with vibrations is from one snapshot, so its difference from the gap at rest is noisy. A gap is at Γ. It passes over one filled level for every 20 anions, and up to as many empty ones that are spread over fewer than ten atoms. Our DFT code is version 0.2.0, and VASP is version 6.6.1, in our patched build r10. PET-MAD gives forces in two ways, as the gradient of its energy and by a quicker direct prediction, which needn't agree with it. This cell was quenched with the gradient, and the glasses in the method's own check against measurements with the direct forces. The optical permittivity is from r²SCAN in VASP.", "check_against_measurements": {"summary": "Barriers for holes were compared with 18 photoemission values from three groups, mostly of simple oxides on GaN. A change of insulator within one group's values was 0.63 eV off, against 1.03 eV for predicting no change, but among the metal oxides alone it was hardly better than predicting no change. Barriers for electrons failed the same check (1.6 eV off, no better than no change), and oxynitrides, the interface's own dipole and the other properties are unchecked.", "properties": {"barrier for holes": {"bar": "missed, with an error in a change of 0.63 eV, where 0.5 was allowed and predicting no change gives 1.03", "least_change_taken_as_resolved": "0.65 eV"}}, "failed": {"barrier for electrons": "an error in a change of 1.63 eV, against a bar of 0.50 and 1.60 for predicting no change"}}, "known_limit": "Against 12 measured cases on GaN and SiC, ten of this method's conduction edges were within about 0.8 eV, as often high as low. MgO's was about 3 eV too low, and that of an oxide of Al and Ti 1.5 eV too high. So a change in the barrier for electrons between insulators was no better than predicting none.", "caveats": ["By our own rule, a cell is partly crystallised if its cations' strongest Bragg peak is over half a perfect crystal's. Glassy ones have 0.15 to 0.4 of it, and some lie between.", "The hybrid's gaps of these glasses can miss those of real films by about 2 eV either way. Silica's is 9.9 eV against a measured 8.9 (Afanas'ev and Stesmans, 2000), and MgO's barriers on GaN are 2.3 eV for holes and 0.1 for electrons, against a measured 1.2 and 2.8 (Supardan and colleagues, 2019)."], "quench_ps": 14.1, "partly_crystallised": false, "density_g_cm3": 4.714, "optical_permittivity_zz": 3.084, "gap_ev": {"r2scan": 4.752, "hse06": 5.842, "dielectric_dependent_pbe0": 7.328, "dielectric_dependent_pbe0_with_vibrations": 7.079}, "cations": {"Al": {"anions_around": 4.583, "median_bond_angstrom": 1.814}, "Hf": {"anions_around": 6.444, "median_bond_angstrom": 2.118}}, "largest_force_left_ev_angstrom": 0.053, "structure_from_learned_potential": {"lattice_angstrom": [[10.98, 0.0, 0.0], [0.0, 10.98, 0.0], [0.0, 0.0, 10.98]], "sites_fractional": [["O", 0.1954, 0.0145, 0.5184], ["O", 0.6157, 0.6131, 0.5085], ["O", 0.3902, 0.0029, 0.7021], ["O", 0.819, 0.502, 0.5733], ["Al", 0.5762, 0.2177, 0.9486], ["Al", 0.6348, 0.7727, 0.7894], ["Al", 0.624, 0.4655, 0.4403], ["Al", 0.842, 0.2964, 0.8867], ["O", 0.4244, 0.822, 0.9394], ["O", 0.6267, 0.7987, 0.3711], ["O", 0.6149, 0.381, 0.5885], ["Al", 0.28, 0.2272, 0.9424], ["Hf", 0.7903, 0.0004, 0.9736], ["O", 0.9892, 0.5466, 0.3211], ["Al", 0.765, 0.6559, 0.5541], ["Al", 0.699, 0.7948, 0.2312], ["Al", 0.2757, 0.6332, 0.6194], ["O", 0.2686, 0.4129, 0.9496], ["O", 0.7077, 0.4835, 0.3097], ["Al", 0.1872, 0.4065, 0.5354], ["O", 0.6346, 0.0029, 0.5988], ["Al", 0.4383, 0.3103, 0.265], ["O", 0.0271, 0.0436, 0.2919], ["Al", 0.7466, 0.408, 0.6768], ["O", 0.5908, 0.7313, 0.1238], ["O", 0.1294, 0.2077, 0.0062], ["Al", 0.9751, 0.245, 0.6467], ["Hf", 0.262, 0.1351, 0.657], ["O", 0.2629, 0.9544, 0.2824], ["O", 0.9112, 0.6852, 0.4947], ["O", 0.8514, 0.062, 0.166], ["O", 0.8367, 0.2836, 0.7247], ["O", 0.7963, 0.5272, 0.0421], ["Al", 0.9808, 0.549, 0.5856], ["O", 0.5864, 0.1594, 0.8056], ["O", 0.2093, 0.8517, 0.0636], ["O", 0.9839, 0.8953, 0.5872], ["O", 0.7534, 0.7599, 0.6792], ["O", 0.2437, 0.6504, 0.2162], ["Al", 0.132, 0.8658, 0.523], ["Al", 0.3217, 0.9319, 0.9896], ["Al", 0.6483, 0.4966, 0.9287], ["O", 0.2426, 0.7952, 0.6241], ["Hf", 0.9208, 0.5724, 0.9145], ["O", 0.6618, 0.1157, 0.038], ["O", 0.4864, 0.7643, 0.7234], ["O", 0.6543, 0.8886, 0.9028], ["O", 0.6835, 0.9242, 0.136], ["Al", 0.0861, 0.4304, 0.2872], ["O", 0.2201, 0.4447, 0.3793], ["Al", 0.556, 0.8678, 0.0358], ["Al", 0.5291, 0.0896, 0.6821], ["Hf", 0.0622, 0.0605, 0.8968], ["O", 0.9147, 0.308, 0.1282], ["O", 0.6993, 0.3282, 0.9608], ["O", 0.3743, 0.4347, 0.1859], ["O", 0.3364, 0.1804, 0.2756], ["O", 0.5733, 0.4772, 0.0787], ["Al", 0.933, 0.1883, 0.2459], ["Al", 0.4602, 0.3398, 0.5603], ["O", 0.4922, 0.4285, 0.8648], ["Al", 0.1911, 0.8092, 0.2315], ["O", 0.1425, 0.5661, 0.5717], ["Al", 0.4297, 0.6754, 0.8681], ["O", 0.8525, 0.9724, 0.7777], ["O", 0.8962, 0.1503, 0.9248], ["O", 0.0877, 0.8787, 0.8447], ["O", 0.7875, 0.2394, 0.2977], ["Al", 0.3415, 0.4286, 0.7937], ["O", 0.1253, 0.4425, 0.1321], ["O", 0.4275, 0.2489, 0.0117], ["O", 0.9151, 0.1492, 0.5378], ["Al", 0.3239, 0.5602, 0.331], ["Al", 0.0465, 0.3387, 0.0418], ["O", 0.5927, 0.6464, 0.8834], ["O", 0.0331, 0.3833, 0.594], ["Al", 0.5023, 0.7081, 0.4341], ["O", 0.4805, 0.383, 0.4064], ["O", 0.3219, 0.595, 0.7732], ["O", 0.9749, 0.391, 0.9082], ["O", 0.3614, 0.6317, 0.4818], ["O", 0.9682, 0.6239, 0.7358], ["Al", 0.2171, 0.5629, 0.0673], ["Al", 0.4969, 0.6053, 0.1425], ["Hf", 0.9426, 0.8107, 0.7522], ["Al", 0.4208, 0.4191, 0.0221], ["Al", 0.9729, 0.7035, 0.3391], ["Al", 0.0594, 0.7987, 0.0062], ["O", 0.7626, 0.4927, 0.8111], ["O", 0.2098, 0.2412, 0.5152], ["O", 0.898, 0.7568, 0.9284], ["Hf", 0.1765, 0.1229, 0.3657], ["Al", 0.392, 0.8587, 0.6378], ["O", 0.4389, 0.9794, 0.0955], ["O", 0.7488, 0.0035, 0.4034], ["Al", 0.396, 0.0299, 0.241], ["O", 0.0633, 0.2685, 0.3103], ["O", 0.46, 0.8584, 0.495], ["O", 0.8515, 0.8049, 0.2745], ["O", 0.9754, 0.9499, 0.0308], ["O", 0.5294, 0.0351, 0.327], ["Al", 0.5949, 0.9434, 0.4448], ["Hf", 0.7382, 0.3864, 0.1669], ["O", 0.0377, 0.7894, 0.1779], ["O", 0.0935, 0.6343, 0.9842], ["O", 0.381, 0.5996, 0.0201], ["Hf", 0.6805, 0.1034, 0.2336], ["O", 0.2587, 0.0583, 0.9116], ["O", 0.4725, 0.621, 0.2975], ["Al", 0.9466, 0.9287, 0.202], ["Hf", 0.829, 0.0049, 0.5697], ["O", 0.5817, 0.2653, 0.2064], ["O", 0.1133, 0.7879, 0.3859], ["O", 0.3352, 0.423, 0.6219], ["O", 0.4396, 0.1875, 0.5879], ["O", 0.0813, 0.1491, 0.732], ["O", 0.2994, 0.2638, 0.785]]}, "structure_after_r2scan": {"lattice_angstrom": [[10.93, 0.052, -0.279], [0.052, 11.07, -0.007], [-0.279, -0.007, 10.866]], "sites_fractional": [["O", 0.1964, 0.0141, 0.5224], ["O", 0.613, 0.6117, 0.514], ["O", 0.3999, 0.0016, 0.7047], ["O", 0.8212, 0.5039, 0.5755], ["Al", 0.5724, 0.2247, 0.9479], ["Al", 0.6384, 0.7681, 0.7928], ["Al", 0.6094, 0.4708, 0.434], ["Al", 0.8347, 0.305, 0.8809], ["O", 0.4217, 0.8227, 0.9356], ["O", 0.6328, 0.7965, 0.3793], ["O", 0.6129, 0.3801, 0.5799], ["Al", 0.2748, 0.227, 0.9403], ["Hf", 0.7832, 0.0139, 0.9727], ["O", 0.9855, 0.5481, 0.3136], ["Al", 0.7651, 0.6556, 0.5523], ["Al", 0.7, 0.8016, 0.2377], ["Al", 0.2786, 0.6352, 0.6151], ["O", 0.2665, 0.4178, 0.9468], ["O", 0.7059, 0.4817, 0.3157], ["Al", 0.1877, 0.4062, 0.5348], ["O", 0.6408, 0.0056, 0.5992], ["Al", 0.4319, 0.3072, 0.2602], ["O", 0.0295, 0.0438, 0.2924], ["Al", 0.7467, 0.4078, 0.6689], ["O", 0.5898, 0.7363, 0.1282], ["O", 0.1287, 0.2035, 0.0044], ["Al", 0.9759, 0.2485, 0.6414], ["Hf", 0.2635, 0.1315, 0.6644], ["O", 0.265, 0.9511, 0.2871], ["O", 0.9118, 0.6835, 0.4967], ["O", 0.8486, 0.0631, 0.1647], ["O", 0.837, 0.2818, 0.7158], ["O", 0.7981, 0.526, 0.0432], ["Al", 0.9829, 0.5472, 0.589], ["O", 0.5986, 0.1575, 0.8094], ["O", 0.2099, 0.8543, 0.0647], ["O", 0.9859, 0.8949, 0.5866], ["O", 0.754, 0.7569, 0.6822], ["O", 0.2467, 0.6492, 0.2163], ["Al", 0.1321, 0.868, 0.5232], ["Al", 0.3153, 0.9302, 0.9822], ["Al", 0.6506, 0.4942, 0.9332], ["O", 0.2468, 0.7962, 0.6239], ["Hf", 0.9244, 0.5711, 0.9206], ["O", 0.6519, 0.1191, 0.043], ["O", 0.4888, 0.761, 0.7222], ["O", 0.6545, 0.8879, 0.9041], ["O", 0.6786, 0.9288, 0.1415], ["Al", 0.0819, 0.4305, 0.2838], ["O", 0.2185, 0.4455, 0.3788], ["Al", 0.5541, 0.8724, 0.0359], ["Al", 0.5361, 0.0884, 0.683], ["Hf", 0.0504, 0.0579, 0.8885], ["O", 0.9157, 0.3065, 0.1302], ["O", 0.699, 0.3282, 0.9691], ["O", 0.3679, 0.4344, 0.1816], ["O", 0.3328, 0.1786, 0.2721], ["O", 0.575, 0.4782, 0.0843], ["Al", 0.9342, 0.1866, 0.2473], ["Al", 0.4574, 0.3372, 0.5584], ["O", 0.4932, 0.4226, 0.8684], ["Al", 0.1926, 0.8073, 0.2326], ["O", 0.1432, 0.5661, 0.5714], ["Al", 0.4315, 0.6763, 0.868], ["O", 0.865, 0.9769, 0.7763], ["O", 0.8886, 0.1571, 0.9225], ["O", 0.0881, 0.8745, 0.8473], ["O", 0.7917, 0.2389, 0.2988], ["Al", 0.3403, 0.4297, 0.7924], ["O", 0.1227, 0.4402, 0.1298], ["O", 0.4249, 0.2502, 0.0126], ["O", 0.9207, 0.1513, 0.5281], ["Al", 0.3276, 0.5534, 0.3307], ["Al", 0.0438, 0.3313, 0.0429], ["O", 0.5962, 0.6433, 0.8863], ["O", 0.0357, 0.3843, 0.5927], ["Al", 0.5025, 0.7099, 0.4363], ["O", 0.4656, 0.3865, 0.4031], ["O", 0.3245, 0.5946, 0.7713], ["O", 0.974, 0.39, 0.9076], ["O", 0.362, 0.634, 0.4793], ["O", 0.9708, 0.6189, 0.7399], ["Al", 0.2208, 0.5556, 0.0679], ["Al", 0.5025, 0.6089, 0.1441], ["Hf", 0.9426, 0.804, 0.7497], ["Al", 0.4212, 0.4209, 0.0224], ["Al", 0.9732, 0.7026, 0.3422], ["Al", 0.0592, 0.7996, 0.005], ["O", 0.7601, 0.4773, 0.8135], ["O", 0.2116, 0.2406, 0.5193], ["O", 0.8984, 0.7536, 0.9239], ["Hf", 0.18, 0.1237, 0.3682], ["Al", 0.3958, 0.8601, 0.636], ["O", 0.4333, 0.9803, 0.0928], ["O", 0.7492, 0.0025, 0.403], ["Al", 0.3917, 0.0282, 0.2389], ["O", 0.066, 0.2687, 0.3119], ["O", 0.462, 0.8596, 0.4934], ["O", 0.8559, 0.8083, 0.2754], ["O", 0.9676, 0.9519, 0.0263], ["O", 0.5281, 0.0353, 0.3278], ["Al", 0.5972, 0.943, 0.4466], ["Hf", 0.74, 0.3855, 0.1733], ["O", 0.0375, 0.7923, 0.1731], ["O", 0.0957, 0.6347, 0.9866], ["O", 0.3842, 0.6008, 0.0198], ["Hf", 0.678, 0.1049, 0.2373], ["O", 0.2538, 0.0581, 0.8981], ["O", 0.4789, 0.6137, 0.3009], ["Al", 0.9471, 0.9292, 0.1992], ["Hf", 0.8364, 0.0117, 0.5705], ["O", 0.579, 0.2675, 0.2147], ["O", 0.1134, 0.7867, 0.3867], ["O", 0.338, 0.4231, 0.6212], ["O", 0.4402, 0.187, 0.5919], ["O", 0.0797, 0.1508, 0.7296], ["O", 0.2967, 0.2676, 0.7845]]}, "run_times": ["r²SCAN and HSE06 on the channel's crystal in our DFT code (8 atoms): 8 s on 16 vCPUs (Intel Xeon).", "melt and quench of the insulator on the channel with PET-MAD, 10 runs (284 atoms): 934 to 4,664 s each on 16 vCPUs (AMD EPYC, Intel Xeon).", "r²SCAN relaxation of the stack in our DFT code, 10 runs (380 atoms): 167 to 525 s each on 16 vCPUs (AMD EPYC).", "melt, quench and vibrations of the glass with PET-MAD, on its energy's gradient, 6 runs (117 atoms): 4,605 to 6,360 s each on 4 vCPUs (AMD EPYC).", "r²SCAN relaxation of the glass in our DFT code, 6 runs (117 atoms): 74 to 332 s each on 16 vCPUs (AMD EPYC).", "levels of the glass in our DFT code, once with HSE06 and twice with dielectric-dependent PBE0, 6 runs (117 atoms): 200 to 386 s each on 16 vCPUs (AMD EPYC)."]}